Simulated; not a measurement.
{"formula": "C26H28CdN4O8", "space_group": "P-1", "property": "band gap", "method": {"name": "HSE06, without phonons or spin–orbit coupling, but for the values that name the coupling", "program": "dft", "known_error": "In our tests on 150 semiconductors to which it gave 1 to 4 eV, HSE06 missed the measured gap by 0.3 eV on average, and was up to about 1 eV too narrow in ionic ones."}, "notes": ["Coordinates of k are in the reciprocal axes of the conventional cell."], "values": {"band_gap_eV": 3.68, "gap_type": "direct", "valence_top_at": "zone-boundary point k = (0.5, 0, 0)", "conduction_bottom_at": "zone-boundary point k = (0.5, 0, 0)", "least_direct_gap_eV": 3.68, "band_gap_with_spin_orbit_eV": 3.68}, "structure": {"cell": {"a": 7.337, "b": 8.698, "c": 11.028, "alpha": 95.07, "beta": 102.85, "gamma": 112.11}, "sites": [["N", "2i", 0.127, 0.2812, 0.994], ["N", "2i", 0.2772, 0.5604, 0.0555], ["H", "2i", -0.0084, 0.312, 0.2058], ["H", "2i", 0.0677, 0.4636, 0.4196], ["H", "2i", 0.0963, 0.1387, 0.7437], ["H", "2i", 0.2493, 0.3401, 0.2643], ["H", "2i", 0.2154, 0.0852, 0.4226], ["H", "2i", 0.2391, 0.3252, 0.5982], ["H", "2i", 0.2292, 0.6837, 0.453], ["H", "2i", 0.3393, 0.5319, 0.4568], ["H", "2i", 0.3161, 0.9326, 1.002], ["H", "2i", 0.3264, 0.6761, 0.1119], ["H", "2i", 0.3553, 0.0151, 0.8831], ["H", "2i", 0.3533, 0.1019, 0.6546], ["H", "2i", 0.4105, 0.6347, 0.6684], ["H", "2i", 0.4477, 0.7691, 0.8847], ["Cd", "1a", 0, 0, 0], ["C", "2i", 0.1507, 0.3972, 0.2149], ["C", "2i", 0.1819, 0.4104, 0.0873], ["C", "2i", 0.1727, 0.2748, 0.7737], ["C", "2i", 0.1908, 0.3511, 0.8948], ["C", "2i", 0.2093, 0.5592, 0.4092], ["C", "2i", 0.2518, 0.38, 0.6936], ["C", "2i", 0.2869, 0.5282, 0.9329], ["C", "2i", 0.3399, 0.048, 0.4576], ["C", "2i", 0.3405, 0.9819, 0.2316], ["C", "2i", 0.3486, 0.5562, 0.733], ["C", "2i", 0.3697, 0.6335, 0.8539], ["C", "2i", 0.4152, 0.0562, 0.5861], ["C", "2i", 0.424, 0.9916, 0.3705], ["O", "2i", 0.2156, 0.0477, 0.2005], ["O", "2i", 0.2009, 0.5608, 0.2803], ["O", "2i", 0.2478, 0.9524, 0.9206], ["O", "2i", 0.402, 0.9096, 0.154]], "relaxed_in": "r²SCAN+rVV10", "starting_structure": "a measured one from the Crystallography Open Database"}, "ground_state": {"method": "r²SCAN+rVV10", "program": "dft", "energy_above_hull_meV_per_atom": 161, "band_gap_eV": 2.93, "magnetic_order": "none"}, "notes_on_the_results": {"notes": ["The conduction bands are as low at the zone-boundary point k = (−0.5, 0.5, 0.5), to within 0.01 eV.", "Spin–orbit coupling doesn't change the gap in r²SCAN on this structure, and so is taken not to change HSE06's."]}, "run_times": {"this_property": ["HSE06 single point with band energies (67 atoms, 18 k-points, bands at 6 k-points): 56 s on 32 vCPUs (AMD EPYC).", "r²SCAN single point, 2 runs (67 atoms): 13 s (18 k-points) and 21 s (60 k-points) on 16 vCPUs (AMD EPYC).", "r²SCAN single point with band energies, 3 runs (67 atoms, 18 k-points): from 21 s (bands at 30 k-points) to 61 s (bands at 47 k-points) on 16 vCPUs (AMD EPYC), summing to 2.0 min.", "r²SCAN+SOC single point with band energies (67 atoms, 18 k-points, with a search for the band edges over many further k-points): 43 s on 16 vCPUs (AMD EPYC).", "Together these used 82 vCPU-minutes.", "Of these, the runs added for a study of the band edges with spin–orbit coupling (methods run: r²SCAN, r²SCAN+SOC) used 52 vCPU-minutes.", "A calculation may also rest on runs that weren't added for it."]}}